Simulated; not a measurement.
{"formula": "Zr2VAu", "space_group": "P4/mmm", "property": "optical response and colour of a metal", "method": {"name": "r²SCAN", "program": "dft", "known_error": "In our tests on 21 metals, its reflectance near 633 nm missed the measured one by 4 percentage points in the median, but by 19 to 28 in copper, TiN and AuAl₂, and in an earlier test by 38 in VN."}, "notes": ["The spectrum is that of independent particles, without local fields or spin–orbit coupling. The free electrons' damping isn't calculated, but taken as 0.1 eV. The transitions between bands are smeared by 0.1 eV, and their lifetimes, which would smooth peaks and dips, are left out.", "A reflectance is a flat surface's at normal incidence, and the colour is that of its mirror reflection in daylight. They and ε are means over polarisations. The film is free-standing and has that mean ε, and the sunlight is AM1.5G. The sphere is far smaller than the wavelength, and a value for a range is a mean over photon energy. The dip is the lowest clear local minimum from 390 to 750 nm, and its place is only rough.", "r²SCAN puts the filled d bands of Au too high, so any transitions from them begin too low, in a true metal by some tenths of an eV. These are the figures of the magnetic order that is given, and can change much with that order. The plasma energy and colour can be far off if the moments are false.", "The lowest plasmon is taken as the first energy at which ε₁ rises through zero with an ε₂ under 2, or under 5 if that zero is sharp. The strongest peak of energy loss can lie far higher. Over 8 eV ε₁ often grazes zero, so the plasmon can be many eV wide, and another zero could have counted. Its energy hasn't been tested against measurement.", "The remaining notes are on the crystal's structure and ground state.", "r²SCAN can give a metal moments that are too large, or that the real one lacks, and can choose the wrong order."], "structure": {"cell": {"a": 3.419, "c": 6.631}, "sites": [["Zr", "2g", 0, 0, 0.2414], ["V", "1c", 0.5, 0.5, 0], ["Au", "1d", 0.5, 0.5, 0.5]], "relaxed_in": "r²SCAN", "starting_structure": "a calculated one from the Alexandria database"}, "values": {"unscreened_plasma_energy_of_free_electrons_eV": 3.26, "least_unscreened_plasma_energy_over_polarisations_eV": 3.06, "polarisation_of_plasmon_and_onset": "none, as they are those of the mean ε", "lowest_plasmon_eV": 13.71, "interband_onset_eV": null, "reflectance_percent": {"450 nm": 45, "550 nm": 51, "633 nm": 54, "650 nm": 54}, "permittivity_at_633_nm": {"ε1": 2.2, "ε2": 23}, "dip_in_reflectance": {"wavelength_nm": 440, "reflectance_percent": 45}, "interband_ε2": {"0.5 eV": 68, "0.75 eV": 40, "1 eV": 26, "1.25 eV": 24, "1.5 eV": 22, "2 eV": 22, "3 eV": 17, "5 eV": 9.0}, "colour_CIELAB": {"L*": 77, "a*": 1, "b*": 6, "C*": 6}, "sunlight_absorbed_by_an_opaque_piece_percent": 45, "daylight_through_a_10_nm_film_percent": 24, "width_of_hyperbolic_range_eV": 0.0, "absorption_of_a_small_sphere_in_water_um2_per_um3": {"400 to 700 nm": 13, "700 to 1350 nm": 5.7}, "mean_interband_ε2_from_800_to_2500_nm": 32}, "ground_state": {"method": "r²SCAN", "program": "dft", "energy_above_hull_meV_per_atom": 41, "magnetic_order": "antiferromagnetic"}, "notes_on_the_results": {"notes": ["The free electrons' plasma energy is 3.26 eV (3.4 across c and 3.1 along c). The mean ε₁ first rises through zero at 1.13 eV, but with an ε₂ of 25 that is too damped to count as a plasmon. The lowest zero that is sharp, or has little loss, is the plasmon at 13.71 eV.", "Up to 8 eV, the mean ε₂ of the transitions between bands has local peaks of 20 at 3.2 eV and 9.8 at 5.7 eV. It is already over 1 at 0.3 eV, the lowest energy that is looked at, so no onset is given. A clear window, in which it stays under 1 just above the plasmon, is looked for only where the plasmon lies under 5 eV.", "The absorption of a small sphere of it in water has no strong, clear peak between 0.5 and 5 eV, but rises to 57 μm² per μm³ by 5 eV. The sphere's plasmon needs ε₁ near −3.5 and a small ε₂.", "From 5.34 eV to 5.72 eV, ε₁ is negative for one polarisation and positive for another, and that is the widest of several such stretches. But to count as hyperbolic it has to be larger in size than ε₂ in both, and no such range is 0.05 eV wide. Within that stretch it comes nearest at 5.52 eV, where ε is 0.84 + 8.1i across c and −1.0 + 8.9i along c."]}, "run_times": {"this_property": ["r²SCAN single point with independent-particle optics (8 atoms, 1,350 k-points, 134 bands, k·p interpolation between the k-points, spin-polarised): 98 s on 16 vCPUs (Intel Xeon)."]}}